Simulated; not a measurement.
{"formula": "NaZnPuO5", "space_group": "C2/c", "property": "magnetic ground state among collinear orders", "method": {"name": "r²SCAN", "program": "dft", "known_error": "On compounds of Ce, Yb and the actinides in our tests, it told rightly whether a magnet has a net moment or is an antiferromagnet in 29 of 41, and gave moments to 30 of 43 that have no magnetic order."}, "notes": ["The moments are spins alone, and a site's is that within a sphere whose radius is about 0.4 of its atom's shortest bond.", "A label such as O2 counts that element's sites, in the structure's order.", "The values with spin–orbit coupling rest on a further run, with no atom moved and the spins started along c. All the others leave it out. A small change in an actinide's spin doesn't show that the coupling matters little.", "A partly filled 5f shell has several states in r²SCAN, and a calculation can end in one that is up to 0.1 eV per atom above the lowest, with another gap and another ranking of the magnetic orders.", "The moments on plutonium are the spins alone, without the orbital moment, which opposes the spin and is usually as large or larger. The real moments on plutonium, and their order, may be quite different, or they may vanish.", "r²SCAN puts the filled 5f levels of plutonium too high and the empty ones too low, so the real gap may be much wider than r²SCAN's, as it was by 1.5 to 2 eV in our tests of three dioxides.", "With spin–orbit coupling a gap in r²SCAN is usually too narrow, so it needn't be nearer the real one than the gap without."], "caution": "Some of these results are doubtful; see the notes after them.", "structure": {"cell": {"a": 6.848, "b": 9.327, "c": 7.911, "beta": 115.82}, "sites": [["Na", "4e", 0, 0.0825, 0.25], ["Zn", "4e", 0, 0.4453, 0.25], ["Pu", "4c", 0.25, 0.25, 0], ["O", "4e", 0, 0.8289, 0.25], ["O", "8f", 0.0325, 0.3106, 0.0788], ["O", "8f", 0.2501, 0.4383, 0.8893]], "relaxed_in": "r²SCAN", "starting_structure": "a calculated one from the Alexandria database"}, "values": {"magnetic_order": "antiferromagnetic", "kind_of_order_is_decided_in_this_method": true, "net_moment_μB_per_formula_unit": 0.0, "site_moments_μB": {"Pu": [1.13, -1.13], "O2": [0.05, -0.05], "O3": [0.06, -0.06]}, "with_spin_orbit": {"sizes_of_spin_moments_μB": {"Pu": 1.04}}, "without_it_on_the_same_k_points": {"sizes_of_spin_moments_μB": {"Pu": 1.13}}, "list_of_orders": [{"order": "the ground state's order (spins opposed in all of the Pu–Pu pairs at 3.95 Å and all at 5.79 Å)", "energy_meV_per_magnetic_atom": -6.9}, {"order": "spins opposed in all of the Pu–Pu pairs at 3.95 Å and none at 5.79 Å", "energy_meV_per_magnetic_atom": -6.5}, {"order": "spins opposed in all of the Pu–Pu pairs at 3.95 Å and half at 5.79 Å", "energy_meV_per_magnetic_atom": -6.2}, {"order": "spins opposed in half of the Pu–Pu pairs at 3.95 Å and all at 5.79 Å", "energy_meV_per_magnetic_atom": -3.6}, {"order": "parallel spins", "energy_meV_per_magnetic_atom": 0}]}, "ground_state": {"method": "r²SCAN", "program": "dft", "energy_above_hull_meV_per_atom": 96}, "notes_on_the_results": {"notes": ["By their coarse meshes of k-points, the list's energies can be several meV off.", "Spins are opposed in all of the Pu–Pu pairs at 3.95 Å. The spins form alternating (100) layers, 3.1 Å apart.", "This is the lowest state found from nine collinear starts. The list's distances and energies, per Pu, are from rougher runs with fewer k-points, on the structure relaxed from parallel spins. With the full k-points, and relaxed only where that promised a gain, this state lies 7.0 meV per Pu below parallel spins. Relaxing this order promised next to no gain, so its structure is the one to which the parallel start relaxed. The list leaves out further states, from −3.1 up.", "The ground state's band edges weren't searched for again with spin–orbit coupling, so its gap with that may be too wide."]}}